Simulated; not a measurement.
{"title": "On fluorinated β-Ga₂O₃(010), with 11.6 F per nm², one Ga atom takes 1 TMEDA", "sort": "ligand addition", "process": "A model of a step in thermal atomic layer etching. Materials and reagents are varied systematically, so this pair needn't be a known or workable etch.", "surface": "fluorinated β-Ga₂O₃(010), with 11.6 F per nm². The reacting atom is one of the top Ga atoms, chosen for its bonds to F. It starts with 3 F and 2 O as neighbours, of which no F is terminal.", "notation": "Each energy is that of its equation's right side less the left, so it's negative where energy is released. What isn't in square brackets is a gas. TMEDA is tetramethylethylenediamine.", "series": [{"series": "On fluorides and fluorinated surfaces, a metal atom takes 1 TMEDA", "what_changes": "the surface", "here": "fluorinated β-Ga₂O₃(010), with 11.6 F per nm²"}, {"series": "On fluorinated β-Ga₂O₃(010), with 11.6 F per nm², one Ga atom takes 1 of a neutral base", "what_changes": "the ligand", "here": "TMEDA"}], "method": {"slab": "The slab was cut from the bulk crystal, with 6 planes, of which the lowest 2 are held. Some of the top layer's O were each exchanged for two F, at places that were sought with the learned potential PET-MAD and ranked in r²SCAN+rVV10. Its back has the same ending, which is held too. For this record DFT relaxed all but the 48 held atoms of the slab's 136 (Ga₄₈O₅₆F₃₂), in a periodic cell of 11.59 by 12.21 Å at 104° (1.37 nm²) that is 30 Å high.", "dft": "Plane-wave PAW DFT in our DFT code, with a cutoff of 570 eV (around which the plane waves fade out), the Γ point alone, Gaussian smearing of 0.02 eV and a dipole correction. Each gas is one molecule in a box, at the same cutoff. Structures were converged on r²SCAN+rVV10's own forces, to 0.03 eV/Å unless a doubt says otherwise, by our optimiser, in which a learned potential only chooses the next point. Each energy is then a single point with a search for lower electronic states, magnetic ones included. The values in HSE06-D3(BJ), rev-vdW-DF2, RPBE and ωB97M-V are such single points on r²SCAN+rVV10's structures, and not those methods' own minima or saddles. RPBE has no dispersion term, so can put a state that dispersion binds, as it does a large adsorbed molecule, far too high.", "search": "Each changed surface was searched with the potential PET-MAD-S 1.6, learned from r²SCAN without spin, with D3(BJ) added, in 144 to 624 relaxations from random starts, short hot dynamics, ligands placed anew and hops of anions. Only forms in which every ligand is whole and bonded to the reacting atom, and no other metal atom has moved by over 1.6 Å, were counted. Those counts include a deeper search, from new starts and with more moves of anions, for the surface without its Ga atom and 3 F. The vacancy was also searched without the limit on moves. Molecules' shapes and spins were searched with the learned potential OrbMol-v2. DFT relaxed the lowest one or few of each, and its own lowest is given. A lower form may exist."}, "known_errors": ["This sort of step hasn't been checked against measurements on surfaces.", "A search with twice the effort and another seed led DFT to a form of one of the changed surfaces over 0.1 eV lower in 11 of 46 repeated cases (by up to 1.33 eV). Those repeats were made without any deeper search. On halides, slabs with 1.5 to 2.1 times the atoms changed 12 cases' energies by 0.076 eV on average (2.1% of their mean size), and by at most 0.22. VASP, on the same structures and where it found the same total moments, changed 26 cases' energies by 0.035 eV on average (1.3% of their mean size), and by at most 0.18. A finer k-mesh changed 24 cases' energies by 0.007 eV on average (0.2% of their mean size), and by at most 0.08.", "With two or more ligands on the atom, one search alone can miss a far lower form. ", "Molecules and crystals passed our check of the changes between like cases, against measured or tabulated enthalpies, which include the vibrations that these energies lack. r²SCAN+rVV10's mean errors, with their shares of the enthalpies' mean size, were 0.17 eV (5%) for 19 sublimations of halides, 0.10 eV (9%) for 13 gaseous dimers and adducts, 0.31 eV (33%) for 9 gas reactions that each exchange two to four F for Cl (half of it from InF₃ alone) and 0.33 eV (35%) for 4 reactions that form gaseous acetylacetonates. In the first two groups its values mostly lie above the enthalpies. On r²SCAN+rVV10's structures the four shares were 4, 8, 50 and 52% in HSE06-D3(BJ); 11, 10, 39 and 46% in rev-vdW-DF2; 43, 42, 41 and 53% in RPBE; 4, 5, 35 and 24% in ωB97M-V.", "Energies are electronic ones, extrapolated to no smearing, with no zero-point, thermal or entropy terms and no spin–orbit coupling. They hold for this slab and coverage, and the slab's size wasn't varied for this case.", "These are differences between minima. No barrier was calculated, nor any decomposition of the ligands, and each gas is the one written molecule, though some would condense or form larger ones."], "values": [{"quantity": "energy to take up the last ligand", "definition": "[the starting surface] + TMEDA → [the surface with 1 TMEDA on its Ga atom]", "eV": {"r²SCAN+rVV10": -2.86, "HSE06-D3(BJ)": -2.59, "rev-vdW-DF2": -2.39, "RPBE": -0.25, "ωB97M-V": -2.88}, "agreement": "The 4 methods with dispersion agree on the sign, and span 0.49 eV, or 17% of r²SCAN+rVV10's value. RPBE, without dispersion, has the same sign as r²SCAN+rVV10."}, {"quantity": "energy for the atom to leave with its ligands", "definition": "[the surface with 1 TMEDA on its Ga atom] → [the surface without its Ga atom and 3 F] + GaF₃(TMEDA)", "eV": {"r²SCAN+rVV10": 5.47, "HSE06-D3(BJ)": 4.84, "rev-vdW-DF2": 4.34, "RPBE": 1.17, "ωB97M-V": 5.52}, "agreement": "The 4 methods with dispersion agree on the sign, and span 1.18 eV, or 22% of r²SCAN+rVV10's value. RPBE, without dispersion, has the same sign as r²SCAN+rVV10."}, {"quantity": "energy for the atom to leave as its plain halide", "definition": "[the starting surface] → [the surface without its Ga atom and 3 F] + GaF₃", "eV": {"r²SCAN+rVV10": 4.97, "HSE06-D3(BJ)": 4.35, "rev-vdW-DF2": 3.98, "RPBE": 2.21, "ωB97M-V": 4.9}, "agreement": "The 4 methods with dispersion agree on the sign, and span 0.99 eV, or 20% of r²SCAN+rVV10's value. RPBE, without dispersion, has the same sign as r²SCAN+rVV10."}, {"quantity": "energy of the whole removal from this site", "definition": "[the starting surface] + TMEDA → [the surface without its Ga atom and 3 F] + GaF₃(TMEDA)", "eV": {"r²SCAN+rVV10": 2.61, "HSE06-D3(BJ)": 2.25, "rev-vdW-DF2": 1.96, "RPBE": 0.92, "ωB97M-V": 2.64}, "agreement": "The 4 methods with dispersion agree on the sign, and span 0.68 eV, or 26% of r²SCAN+rVV10's value. RPBE, without dispersion, has the same sign as r²SCAN+rVV10."}, {"quantity": "energy of the vacancy's healing", "definition": "[the surface without its Ga atom and 3 F] → [the surface without its Ga atom and 3 F, with its other metal atoms free to change sites]", "eV": {"r²SCAN+rVV10": -1.22, "HSE06-D3(BJ)": -1.05, "rev-vdW-DF2": -0.94, "RPBE": -0.64, "ωB97M-V": -1.12}, "agreement": "The 4 methods with dispersion agree on the sign, and span 0.28 eV, or 23% of r²SCAN+rVV10's value. RPBE, without dispersion, has the same sign as r²SCAN+rVV10."}], "notes": ["The energies of leaving and removal are to the vacancy at the atom's own site. Adding the energy of healing gives them once its neighbours have moved."], "states": {"about": "All of these are r²SCAN+rVV10's, unless a key names another method. An atom's number is its place in the cell, and a bonded neighbour is any atom within about 1.3 times the sum of the covalent radii. A slab's gap and edges are those of the whole thin slab at its k-points, surface states and underside included, so they aren't the material's own. Where a molecule has no bound empty level, its LUMO is a state of its box. The dipole is the whole cell's, and is positive where its positive end is on top. Numbers differ from state to state. Positions are those of the reacting atom, its ligands and their bonded neighbours, or of the atoms around a vacancy, with the vacuum along +z.", "each": [{"state": "the starting surface", "formula": "Ga₄₈O₅₆F₃₂", "bonded_neighbours_Å": {"Ga125": "O102 1.85, O116 1.87, F109 1.93, F131 1.94, F129 1.98"}, "bonds_that_tie_it_to_the_surface_Å": {"Ga125": [1.85, 1.87, 1.93, 1.94, 1.98]}, "bader_charges_e": {"Ga125": 2.11}, "gap_eV": {"r²SCAN+rVV10": 3.34, "HSE06-D3(BJ)": 4.58}, "band_edges_from_the_vacuum_eV": {"r²SCAN+rVV10": {"highest_filled": -8.92, "lowest_empty": -5.59}, "HSE06-D3(BJ)": {"highest_filled": -9.83, "lowest_empty": -5.24}}, "dipole_e_Å": 0.0, "positions_Å": "O102 4.33 -0.01 13.62; F109 5.69 2.14 14.81; O116 2.88 2.11 14.84; Ga125 4.26 0.91 15.23; F129 5.79 0.00 16.08; F131 2.89 0.00 16.27"}, {"state": "the surface with 1 TMEDA on its Ga atom", "formula": "Ga₄₈C₆H₁₆N₂O₅₆F₃₂", "other_starts_relaxed_by_dft_lie_higher_by_eV": [0.1, 0.39, 0.8], "bonded_neighbours_Å": {"Ga125": "O116 1.87, O102 1.93, F109 1.94, F131 2.08, F129 2.33, N137 2.11"}, "bonds_that_tie_it_to_the_surface_Å": {"Ga125": [1.87, 1.93, 1.94, 2.08, 2.33]}, "ligands'_bonds_to_metal_atoms_Å": ["TMEDA: N137–Ga125 2.11, N142–Ga118 2.14"], "rise_from_its_starting_place_Å": 0.23, "bader_charges_e": {"Ga125": 2.03, "N137": -1.04, "N142": -1.06, "sum over the ligands": 0.41}, "gap_eV": {"r²SCAN+rVV10": 3.38, "HSE06-D3(BJ)": 4.63}, "band_edges_from_the_vacuum_eV": {"r²SCAN+rVV10": {"highest_filled": -7.0, "lowest_empty": -3.62}, "HSE06-D3(BJ)": {"highest_filled": -7.89, "lowest_empty": -3.26}}, "dipole_e_Å": 1.45, "positions_Å": "O102 4.32 0.06 13.80; F109 5.78 2.02 14.85; O116 2.83 2.17 14.96; Ga118 3.12 4.02 15.04; Ga125 4.23 1.03 15.46; F129 6.10 -0.17 16.14; F131 2.65 -0.04 16.28; N137 4.46 1.44 17.52; C138 5.72 2.18 17.81; C139 4.50 0.17 18.32; C140 3.26 2.17 18.09; C141 3.15 3.68 18.01; N142 2.26 4.30 16.98; C143 0.89 3.75 17.11; C144 2.20 5.74 17.36; H145 6.56 1.53 17.57; H146 5.77 3.08 17.20; H147 5.74 2.43 18.87; H148 3.54 -0.33 18.26; H149 4.72 0.44 19.35; H150 5.28 -0.48 17.94; H151 3.29 1.94 19.16; H152 2.37 1.67 17.69; H153 2.71 3.99 18.97; H154 4.12 4.16 17.94; H155 0.21 4.32 16.49; H156 0.88 2.71 16.79; H157 0.56 3.83 18.15; H158 1.46 6.24 16.75; H159 1.88 5.81 18.40; H160 3.17 6.20 17.23"}, {"state": "TMEDA", "formula": "C₆H₁₆N₂", "bader_charges_e": {"N6": -1.03}}, {"state": "the surface without its Ga atom and 3 F", "formula": "Ga₄₇O₅₆F₂₉", "other_starts_relaxed_by_dft_lie_higher_by_eV": [0.31], "bonded_neighbours_Å": {"Ga125": "F129 1.74, O103 1.90, O102 1.94, O115 1.96, O113 2.07", "O115": "Ga117 1.78, Ga99 1.89, Ga125 1.96", "O102": "Ga81 1.84, Ga98 1.87, Ga125 1.94", "Ga117": "F131 1.72, F110 1.94, O115 1.78, O90 1.88", "F129": "Ga125 1.74", "F127": "Ga124 1.72", "Ga97": "O112 1.91, O101 1.92, O85 1.93, O105 2.07, O73 2.13, F110 1.94", "Ga124": "F127 1.72, F109 1.87, O114 1.83, O101 1.87"}, "gap_eV": {"r²SCAN+rVV10": 3.19, "HSE06-D3(BJ)": 4.46}, "dipole_e_Å": -0.48, "positions_Å": "Ga97 4.27 13.74 13.60; O102 1.35 11.76 13.66; O115 -0.17 13.72 14.86; Ga117 1.11 14.94 15.05; Ga124 4.48 10.82 15.21; Ga125 -0.06 11.77 14.98; F127 4.19 11.77 16.62; F129 -0.16 11.69 16.72"}, {"state": "GaF₃(TMEDA)", "formula": "GaC₆H₁₆N₂F₃", "bonded_neighbours_Å": {"Ga1": "F4 1.78, F2 1.79, F3 1.79, N10 2.15, N5 2.22"}, "bader_charges_e": {"Ga1": 2.02, "F2": -0.77, "F3": -0.77, "F4": -0.76, "N5": -1.07, "N10": -1.08}, "homo_lumo_gap_eV": {"r²SCAN+rVV10": 6.28, "HSE06-D3(BJ)": 6.71}, "positions_Å": "Ga1 7.58 10.00 8.73; F2 8.78 11.11 8.02; F3 6.57 9.49 7.34; F4 6.30 10.56 9.83; N5 8.83 9.99 10.57; C6 8.12 9.41 11.71; C7 9.21 11.37 10.88; C8 10.01 9.19 10.19; C9 9.56 7.87 9.60; N10 8.59 8.11 8.50; C11 9.30 8.26 7.21; C12 7.62 7.00 8.40; H13 7.28 10.06 11.95; H14 7.72 8.43 11.47; H15 8.78 9.32 12.58; H16 9.73 11.80 10.03; H17 9.84 11.40 11.78; H18 8.30 11.95 11.06; H19 10.66 9.01 11.05; H20 10.56 9.77 9.45; H21 10.42 7.30 9.23; H22 9.07 7.26 10.36; H23 8.57 8.53 6.45; H24 10.03 9.06 7.28; H25 9.79 7.32 6.95; H26 6.93 7.23 7.59; H27 8.14 6.06 8.21; H28 7.06 6.92 9.33"}, {"state": "GaF₃", "formula": "GaF₃", "bonded_neighbours_Å": {"Ga1": "F4 1.72, F2 1.72, F3 1.72"}, "bader_charges_e": {"Ga1": 2.07, "F4": -0.69}}, {"state": "the surface without its Ga atom and 3 F, with its other metal atoms free to change sites", "formula": "Ga₄₇O₅₆F₂₉", "other_starts_relaxed_by_dft_lie_higher_by_eV": [0.27, 0.5], "bonded_neighbours_Å": {"Ga124": "O112 1.88, O114 1.89, O102 1.91, O103 1.95, F127 1.94", "O114": "Ga116 1.81, Ga124 1.89, Ga99 1.94", "O102": "Ga81 1.82, Ga98 1.89, Ga124 1.91", "Ga116": "F130 1.72, F126 1.92, O114 1.81, O90 1.85", "F127": "Ga125 1.87, Ga124 1.94", "Ga97": "O85 1.89, O111 1.89, O101 1.93, O105 2.02, O73 2.20, F126 1.94", "Ga98": "O86 1.87, O112 1.88, O102 1.89, O107 1.96, O74 1.98", "Ga125": "F128 1.86, F127 1.87, F110 1.90, F109 1.90, O103 2.02, O104 2.03"}, "gap_eV": {"r²SCAN+rVV10": 3.37, "HSE06-D3(BJ)": 4.61}, "dipole_e_Å": -0.31}]}, "run_times": ["r²SCAN+rVV10 relaxation in our DFT code, with the learned potential PET-MAD choosing the steps, 11 runs (132 to 160 atoms): 33 to 250 s each on 16 vCPUs (AMD EPYC).", "r²SCAN+rVV10 single point in our DFT code, with a search for lower electronic states, 11 runs (132 to 160 atoms): 56 to 141 s each on 16 vCPUs (AMD EPYC, Intel Xeon).", "search for low forms with the learned potential PET-MAD and D3(BJ), 3 runs (132 to 160 atoms): 1,518 to 3,575 s each on 16 vCPUs (AMD EPYC, Intel Xeon).", "search for low forms with the learned potential PET-MAD and D3(BJ), 3 runs (132 to 136 atoms): 1,759 to 1,982 s each on 32 vCPUs (AMD EPYC, Intel Xeon).", "rev-vdW-DF2 single point in our DFT code, with a search for lower electronic states, 4 runs (132 to 160 atoms): 44 to 71 s each on 16 vCPUs (AMD EPYC).", "RPBE single point in our DFT code, with a search for lower electronic states, 4 runs (132 to 160 atoms): 32 to 64 s each on 16 vCPUs (AMD EPYC).", "HSE06-D3(BJ) single point in our DFT code, with a search for lower electronic states, 4 runs (132 to 160 atoms): 14 to 20 s each on one H200.", "ωB97M-V single point in our DFT code, with a search for lower electronic states, 4 runs (132 to 160 atoms): 28 to 46 s each on one H200.", "search for a molecule's low forms with the learned potential OrbMol-v2, 3 runs (4 to 28 atoms): 16 to 60 s each on 8 vCPUs (AMD EPYC).", "r²SCAN+rVV10 relaxation of a molecule in our DFT code, with the learned potential OrbMol-v2 choosing the steps, 3 runs (4 to 28 atoms): 16 to 43 s each on 16 vCPUs (AMD EPYC).", "r²SCAN+rVV10 single point of a molecule in our DFT code, with a search for lower electronic states, 2 runs (4 to 24 atoms): 29 to 62 s each on 8 vCPUs (AMD EPYC).", "rev-vdW-DF2 single point of a molecule in our DFT code, with a search for lower electronic states, 2 runs (4 to 24 atoms): 20 to 32 s each on 8 vCPUs (AMD EPYC).", "RPBE single point of a molecule in our DFT code, with a search for lower electronic states, 2 runs (4 to 24 atoms): 10 to 18 s each on 8 vCPUs (AMD EPYC).", "HSE06-D3(BJ) single point of a molecule in our DFT code, with a search for lower electronic states, 2 runs (24 to 28 atoms): 10 to 14 s each on one H200.", "ωB97M-V single point of a molecule in our DFT code, with a search for lower electronic states, 2 runs (24 to 28 atoms): 22 to 26 s each on one H200.", "r²SCAN+rVV10 single point of a molecule in our DFT code, with a search for lower electronic states (28 atoms): 39 s on 16 vCPUs (AMD EPYC).", "rev-vdW-DF2 single point of a molecule in our DFT code, with a search for lower electronic states (28 atoms): 43 s on 16 vCPUs (AMD EPYC).", "RPBE single point of a molecule in our DFT code, with a search for lower electronic states (28 atoms): 25 s on 16 vCPUs (AMD EPYC).", "HSE06-D3(BJ) single point of a molecule in our DFT code, with a search for lower electronic states (4 atoms): 23 s on 8 vCPUs (AMD EPYC).", "ωB97M-V single point of a molecule in our DFT code, with a search for lower electronic states (4 atoms): 61 s on 8 vCPUs (AMD EPYC)."]}